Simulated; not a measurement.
{"formula": "Cs2SiP2", "space_group": "Ibam", "property": "pair of antisites", "of": {"defect": "Cs and Si on each other's sites", "charge": 0}, "method": {"name": "r²SCAN+rVV10 supercell, relaxed in a fixed cell", "program": "dft", "known_error": "It wasn't checked against measurement; in our tests larger cells changed it by up to 0.52 eV, and may change it by more where the two atoms aren't neighbours or leave their sites."}, "notes": ["Only the neutral defect was calculated, though in a crystal with a gap a charged one may cost less.", "The remaining notes are on the crystal's structure and ground state.", "The gap in r²SCAN+rVV10 is typically 20 to 30% too narrow, by our tests."], "structure": {"cell": {"a": 7.413, "b": 14.144, "c": 6.171}, "sites": [["Cs", "8j", 0.1624, 0.351, 0], ["Si", "4a", 0, 0, 0.25], ["P", "8j", 0.153, 0.0874, 0]], "relaxed_in": "r²SCAN+rVV10", "starting_structure": "a measured one from the Crystallography Open Database"}, "values": {"energy_to_exchange_two_nearby_atoms_eV": null}, "ground_state": {"method": "r²SCAN+rVV10", "program": "dft", "energy_above_hull_meV_per_atom": 0, "magnetic_order": "none"}, "notes_on_the_results": {"notes": ["Its energy isn't settled. Of the 34 atoms over 5.2 Å away, it moves 3 by more than the 0.5 Å that is allowed. The largest such move is Cs's 0.85 Å, so the supercell may be too small for it, or the crystal unstable. In a supercell of 60 atoms that repeats every 12.3 Å, the calculation gave 4.24 eV for the exchange of Cs–Si (5.67 Å). A lone swap's energy in this crystal may be very different, so nothing here counts as a value. A learned potential (PET-OMat) gave DFT its first guess. Cs–Si (3.62 Å) doesn't count, since on relaxing one of the two atoms goes back to its own site."]}, "run_times": {"this_property": ["The learned potential PET-OMat, relaxations of a supercell with an antisite pair, 2 runs (60 atoms): 50 s (1 defect position) and 76 s (3 defect positions) on 16 vCPUs.", "r²SCAN+rVV10 relaxation in a fixed cell, 4 runs (60 atoms, 4 k-points): from 47 s (10 steps) to 3.9 min (31 steps) on 16 vCPUs (Intel Xeon), summing to 7.3 min.", "r²SCAN+rVV10 single point, 7 runs (60 atoms): from 17 s to 66 s (both of those: 4 k-points, spin-polarised) on 16 vCPUs, summing to 4.3 min.", "r²SCAN+rVV10 single point, 2 runs (10 atoms): 10 s (24 k-points) and 12 s (48 k-points) on 4 vCPUs (Intel Xeon).", "Together these used 3.7 vCPU-hours.", "Its runs, timed or not, include those on the perfect crystal."]}}